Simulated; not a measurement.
{"formula": "Mg", "space_group": "P6_3/mmc", "property": "the phonon spectrum, its stability, and the vibrational entropy and zero-point energy", "method": {"name": "harmonic phonons, starting from the crystal as relaxed in r²SCAN", "program": "dft", "settings": {"functional": "PBEsol"}, "run_in": "PBEsol", "as_run": ["The crystal was first relaxed again in that method, from 22.58 to 22.51 Å³ per atom."], "by_quantity": ["standard entropy: PBEsol, harmonic, at 298 K, on the crystal relaxed again in that", "heat capacity: PBEsol, harmonic, at constant volume, at 298 K, on the crystal relaxed again in that", "highest phonon at Γ without LO–TO splitting: PBEsol, harmonic, on the crystal relaxed again in that"], "in_general": "Force constants come from frozen waves, after relaxing the crystal again if the functional is another, and the LO–TO splitting from Born charges. Anharmonicity is left out, so a structure that heat keeps stable can have imaginary modes. Soft modes depend strongly on the cell, and therefore on the functional. Nine in ten simple crystals' entropies lie within 6% of measured ones (76 tests; CRC Handbook; Robie and Hemingway, 1995). The DFT code gives the forces and Born charges. Our own scripts find the force constants and frequencies at the calculated wavevectors. phonopy interpolates between them, and the scripts sum over its modes."}, "notes": ["Dispersion: every mode's frequency in cm⁻¹ along three lines from Γ, in the reciprocal axes of the conventional cell, up to the wave that doubles the primitive cell. A point with * is interpolated."], "values": {"has_no_imaginary_phonon_by_PBEsol": true, "lowest_optical_phonon_at_Γ_(negative_if_imaginary)_by_PBEsol_in_cm⁻¹": 127, "highest_phonon_at_Γ_without_the_LO_shift_by_PBEsol_in_cm⁻¹": 252, "lowest_phonon_among_the_waves_that_double_the_cell_(negative_if_imaginary)_by_PBEsol_in_cm⁻¹": 95, "most_imaginary_phonon_(negative_or_0_if_there_is_none)_by_PBEsol_in_cm⁻¹": 0, "top_of_the_phonon_spectrum_by_PBEsol_in_cm⁻¹": 252, "mean_phonon_frequency_by_PBEsol_in_cm⁻¹": 172, "ratio_of_the_lowest_phonon_gap's_upper_edge_to_its_lower_(1_if_there_is_no_gap)_by_PBEsol": 1, "zero-point_energy_by_PBEsol_in_meV_per_atom": 32.0, "vibrational_entropy_at_298_K_by_PBEsol_in_J/(K·mol_of_atoms)": 31.5, "harmonic_heat_capacity_at_298_K_by_PBEsol_in_J/(K·mol_of_atoms)": 23.5}, "structure": {"cell": {"a": 3.18, "c": 5.156}, "sites": [["Mg", "2c", "1/3", "2/3", 0.25]], "relaxed_in": "r²SCAN", "starting_structure": "a measured one from the Crystallography Open Database"}, "notes_on_the_results": {"notes": ["Harmonic phonons with PBEsol, by frozen waves at 8 distinct wavevectors, interpolated by phonopy from a superlattice that is at least 10 Å across. The crystal was first relaxed again in that method, from 22.58 to 22.51 Å³ per atom. The electrons are smeared by 0.15 eV, which weakens any anomaly that comes from the Fermi surface.", "Structure in PBEsol: {\"group\": \"P6_3/mmc\", \"cell\": {\"a\": 3.175, \"c\": 5.157}, \"sites\": [[\"Mg\", \"2c\", \"1/3\", \"2/3\", 0.25]]} Neighbours: Mg has 12 Mg (6 at 3.16 and 6 at 3.18 Å) [anticuboctahedron].", "Stability: no mode is imaginary at the wavevectors that were calculated, and the interpolation finds none between them, though it can miss a weak instability to a uniform strain.", "At Γ the optical modes are at 127 (×2) and 252 cm⁻¹. No mode elsewhere is higher.", "On the zone's boundary, where a wave doubles the cell, the lowest mode at each point is 95 cm⁻¹ at A, 126 cm⁻¹ at M and 158 cm⁻¹ at L. The softest moves the atoms mostly perpendicular to c.", "The spectrum has no gap wider than 6 cm⁻¹.", "The mean frequency is 172 cm⁻¹. At 298 K the root-mean-square displacement along one axis, averaged over all directions, is 0.123 Å.", "The zero-point energy is 32.0 meV per atom, and the vibrational free energy, with it, is −15 meV per atom at 298 K, −143 at 600 K and −372 at 1000 K. At 298 K the entropy is 31.5 and the heat capacity at constant volume 23.5 J/(K·mol of atoms), which is 94% of 3R. These leave out anharmonicity, thermal expansion and the electrons' part.", "Along (ζ, 0, 0), ζ = 0: 0 (×3), 127 (×2), 252; ζ = 1/8*: 48, 49, 89, 137, 151, 248; ζ = 1/4: 89, 89, 160, 163, 195, 234; ζ = 3/8*: 116, 120, 180, 212, 215, 229; ζ = 1/2: 126, 134, 187, 203, 229, 241.", "Along (ζ, ζ, 0), ζ = 0: as above; ζ = 1/6*: 101, 112, 152, 192, 203, 228; ζ = 1/4: 138, 158, 182, 201, 220, 227; ζ = 1/3*: 170 (×2), 192, 201 (×2), 231; ζ = 1/2: 126, 134, 187, 203, 229, 241.", "Along (0, 0, ζ), ζ = 0: as above; ζ = 1/8*: 27 (×2), 51, 125 (×2), 248; ζ = 1/4*: 53 (×2), 100, 119 (×2), 234; ζ = 3/8*: 76 (×2), 109 (×2), 144, 212; ζ = 1/2: 95 (×4), 182 (×2)."]}, "run_times": {"this_calculation": ["PBEsol single point, 2 runs (2 atoms): 1 s (245 k-points) and 2 s (8,064 k-points) on 4 vCPUs (AMD EPYC).", "PBEsol single point, 9 runs: from 5 s (2 atoms, 8,064 k-points) to 22 s (8 atoms, 2,016 k-points) on 16 vCPUs (AMD EPYC), summing to 2.3 min.", "PBEsol relaxation, 2 runs (2 atoms): 3 s (2,560 k-points, 3 steps) and 6 s (5,733 k-points, 4 steps) on 4 vCPUs (AMD EPYC).", "phonopy, phonon spectrum and thermal properties from given force constants (2 atoms): 1 s on 4 vCPUs (Intel Xeon).", "phonopy, phonon dispersion from given force constants (2 atoms): 1 s on 4 vCPUs (Intel Xeon).", "Together these used 37 vCPU-minutes."]}}